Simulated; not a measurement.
{"formula": "YMgAl0.762In0.238", "space_group": "P-62m", "property": "random alloy", "of": {"alloy": "YMgAl1-xInx", "x": 0.238}, "method": {"name": "r²SCAN on a special quasirandom cell of 63 atoms, at 0 K and without the entropy of mixing", "program": "The DFT code, and icet 4.0 for the arrangement", "known_error": "We have no test on such alloys, and in our tests on eight alloys of two metals, the mixing energy missed the measured or fitted one by 17 meV per atom on average, and by 48 in Cu–Au."}, "notes": ["Neither end member was found to have moments, and the cell was calculated without spin.", "The distances are means over each shared site's 9 nearest atoms.", "In is spread evenly over 2 kinds of site, though real atoms may prefer one.", "The formation energy is relative to hcp Y (ferromagnetic in r²SCAN, unlike the real metal; the moments lower that metal by about 40 meV per Y atom), hcp Mg, fcc Al and tetragonal In."], "structure": {"cell": {"a": 7.402, "c": 4.577}, "sites": [["Y", "3f", 0.4336, 0, 0], ["Mg", "3g", 0.7588, 0, 0.5], [{"Al": 0.762, "In": 0.238}, "1a", 0, 0, 0], [{"Al": 0.762, "In": 0.238}, "2d", "1/3", "2/3", 0.5]], "relaxed_in": "r²SCAN", "starting_structure": "one between the relaxed YMgAl and YMgIn, both begun in the structure of YMgAl, which is a calculated one from the Materials Project"}, "values": {"mixing_energy_meV_per_atom": 1.3, "interaction_parameter_eV_per_shared_site": 0.022, "formation_energy_eV_per_atom": -0.401, "density_g_per_cm3": 3.7, "volume_Å3_per_atom": 24.13, "volume_above_vegards_law_percent": 0.0, "mean_nearest_neighbour_distances_Å": {"Y–Al": 3.17, "Y–In": 3.21, "Mg–Al": 2.88, "Mg–In": 2.92}}, "ground_state": {"method": "r²SCAN", "program": "dft", "energy_above_hull_meV_per_atom": 1}, "notes_on_the_results": {"notes": ["The mixing energy takes the end members on the cell's own k-points, and would be 1.6 meV per atom with them on their usual meshes. In our tests on small cells of metals, the k-points left errors of up to 4 meV per atom in the mixing energy.", "The structure is the supercell's average, in YMgAl's symmetry, and the atoms lie up to 0.06 Å from its sites. A learned potential took the relaxation's first steps, and DFT finished it."]}, "run_times": {"this_property": ["r²SCAN single point, 5 runs (9 atoms): from 9 s (200 k-points, light settings) to 18 s (539 k-points) on 4 vCPUs (AMD EPYC), summing to 75 s.", "r²SCAN relaxation (9 atoms, 200 k-points, 4 steps): 17 s on 4 vCPUs (AMD EPYC).", "r²SCAN single point with band energies (9 atoms, 243 k-points, bands at 116 k-points): 10 s on 16 vCPUs (AMD EPYC).", "The learned potential PET-MAD, first guess at the structure, which DFT may not use (9 atoms): 15 s on 4 vCPUs (AMD EPYC).", "r²SCAN single point, 7 runs (9 atoms): from 11 s (200 k-points, light settings) to 56 s (504 k-points) on 4 vCPUs (AMD EPYC), summing to 3.0 min.", "r²SCAN single point (63 atoms, 72 k-points): 2.0 min on 16 vCPUs (AMD EPYC).", "r²SCAN relaxation (9 atoms, 200 k-points, 5 steps): 19 s on 4 vCPUs (AMD EPYC).", "r²SCAN relaxation (63 atoms, 36 k-points, 4 steps): 96 s on 16 vCPUs (AMD EPYC).", "r²SCAN single point with band energies, 2 runs (9 atoms, 243 k-points): 12 s (bands at 108 k-points) and 12 s (bands at 298 k-points) on 16 vCPUs (AMD EPYC).", "r²SCAN single point with band energies, 2 runs (9 atoms, 243 k-points): 15 s (bands at 14 k-points) and 16 s (bands at 17 k-points) on 4 vCPUs (AMD EPYC).", "The learned potential PET-MAD, relaxations of the shaken end members, with the choice of their supercell, 2 runs: 37 s (63 atoms) and 61 s (108 atoms) on 4 vCPUs (AMD EPYC).", "HSE06 single point with band energies, 2 runs (9 atoms, 96 k-points, bands at 5 k-points): 36 to 46 s each on 16 vCPUs (AMD EPYC).", "icet and the learned potential PET-MAD, search for a special quasirandom structure, and its relaxation to start DFT from (63 atoms): 32 s on 4 vCPUs (AMD EPYC).", "Together these used 2.0 vCPU-hours.", "Its runs, timed or not, include those on its pure end members."]}}